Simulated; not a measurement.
{"material": "amorphous B₆₀N₃₀C₁₀ at 2.279 g/cm³", "family": "covalent amorphous films", "design": {"base": "B", "second": "N", "second_percent": 30, "third": "C", "third_percent": 10, "fourth": null, "fourth_percent": 0, "packing": 71}, "nominal_atomic_percent": {"B": 60.0, "C": 10.0, "N": 30.0}, "method": "One cell of this glass, which learned potentials quenched from the melt and DFT then relaxed. One cell's values scatter about the glass's. Springs hindered gas molecules from forming while it was hot, and where there is Si they also hinder any O from bonding to C or H. The density is an input. So fast a quench leaves far more dangling bonds than a real film has, and the composition may really crystallise or unmix. VASP then calculated the cells in r²SCAN+rVV10 at one k-point, without spin. A cell counts as relaxed if no force is over 0.15 eV/Å. A learned potential proposes how the ions follow a strain or a field, and directions in which it slides are pinned. That can leave one cell's modulus a fifth too high. The moduli are Voigt's averages, an upper bound. Neighbours are counted within 0.4 Å of the sum of their covalent radii but not across four-membered rings, and their means are over the atoms other than hydrogen. The mean bond length averages each kind of bond's median, and leaves out bonds to hydrogen. The formation energy is from the elements' crystals and molecules, whose runs had their own cutoff and k-meshes, with no correction. The electrons' responses are plain r²SCAN's. The spectrum is of independent electrons on a finer mesh, with the empty bands raised by HSE06's shift. The index is at 633 nm, from ε∞ in a finite field, with that spectrum's dispersion. A defect's absorption can pull a cell's index below √ε∞.", "check_against_measurements": {"summary": "Against measurements on deposited films, at their measured densities, this method's mean error, and its root-mean-square error in a change, were: Young's modulus 15% high and 31% (9 cases, and 4 with no value); index 31% high and 76% (10 cases, and 7 with no value); dielectric constant κ 4% low and 23% (13 cases, and 1 with no value). Over amorphous materials of all sorts, they were 1% high and 2% for 50 bond lengths, and 1% high and 13% for 53 coordination numbers. The index did no better than predicting no change. No formation energy or thermal conductivity was compared.", "properties": {"Young's modulus": {"bar": "missed, with an error in a change of 31%, against a bar of 22% and 143% for predicting no change", "least_change_taken_as_resolved": "37%"}, "dielectric constant κ": {"bar": "missed, with an error in a change of 23%, against a bar of 15% and 40% for predicting no change", "least_change_taken_as_resolved": "27%"}, "mean bond length": {"bar": "missed, with an error in a change of 2.7% among films, against a bar of 2% and 22% for predicting no change", "least_change_taken_as_resolved": "4%"}, "mean coordination number": {"bar": "missed, with an error in a change of 13% (15% among films), against a bar of 10% and 69% for predicting no change", "least_change_taken_as_resolved": "17%"}}, "failed": {"refractive index": "an error in a change of 76%, against a bar of 3.5% and 18% for predicting no change"}}, "atoms_in_the_cell": {"B": 60, "C": 10, "N": 30}, "density_g_per_cm3": 2.279, "youngs_modulus_gpa": 223.392, "mean_coordination": 3.54, "mean_bond_length_angstrom": 1.578, "formation_energy_ev_per_atom": -0.396, "pressure_gpa": -2.711, "bulk_modulus_gpa": 146.144, "shear_modulus_gpa": 89.698, "electronic_dielectric_constant": 6.537, "hse06_gap_between_levels_at_gamma_ev": 1.788, "failures": [], "structure_from_the_learned_potential": {"cubic_cell_side_angstrom": 9.533, "positions_angstrom": {"B": [[7.672, 9.278, 7.784], [2.397, 5.885, 4.31], [9.066, 6.841, 1.145], [7.561, 5.273, 3.291], [5.504, 8.955, 6.327], [2.66, 4.164, 1.645], [7.562, 4.982, 1.657], [3.529, 6.861, 5.392], [2.774, 3.512, 3.251], [4.586, 6.227, 2.082], [9.18, 1.777, 3.083], [5.974, 5.296, 2.619], [0.329, 6.251, 6.056], [8.108, 8.698, 2.852], [3.466, 1.151, 8.512], [2.847, 6.215, 8.006], [7.749, 3.24, 1.146], [8.396, 2.631, 8.09], [0.121, 8.108, 7.507], [1.456, 0.39, 2.366], [3.073, 8.665, 4.463], [5.145, 8.471, 3.217], [6.798, 2.391, 4.028], [2.415, 3.669, 5.805], [6.209, 2.85, 2.526], [1.155, 0.674, 4.96], [1.44, 2.461, 8.954], [6.245, 7.846, 4.29], [6.184, 3.717, 8.743], [5.811, 6.41, 6.954], [5.509, 9.204, 8.799], [8.473, 4.725, 0.018], [1.069, 4.836, 5.628], [8.792, 2.001, 5.726], [0.98, 1.081, 7.496], [1.917, 5.838, 1.813], [2.222, 8.438, 6.76], [6.382, 6.065, 4.137], [7.225, 9.287, 0.671], [6.241, 1.2, 2.745], [0.34, 7.054, 3.438], [8.405, 8.295, 5.429], [1.603, 3.7, 0.445], [8.158, 6.109, 4.453], [1.121, 6.078, 8.51], [2.551, 6.705, 0.183], [9.25, 1.066, 0.327], [4.693, 8.253, 5.069], [6.655, 6.964, 9.356], [1.655, 8.996, 0.031], [3.267, 8.352, 1.839], [4.296, 3.818, 7.228], [5.344, 6.601, 5.401], [1.877, 4.577, 8.063], [6.493, 2.892, 6.422], [4.466, 2.715, 4.93], [7.515, 0.761, 3.826], [3.843, 1.019, 3.112], [6.072, 4.006, 1.502], [3.973, 4.555, 0.139]], "C": [[0.592, 4.828, 9.444], [8.29, 2.113, 4.273], [7.53, 8.858, 4.327], [7.556, 0.58, 2.026], [9.241, 7.073, 4.928], [2.038, 4.302, 4.444], [3.439, 5.604, 1.213], [7.835, 6.128, 0.492], [8.552, 1.84, 1.584], [0.879, 6.154, 0.63]], "N": [[2.3, 1.692, 8.09], [5.308, 4.029, 0.255], [3.742, 3.276, 6.041], [2.128, 9.162, 5.416], [0.516, 1.342, 6.055], [0.103, 1.916, 8.521], [0.81, 0.973, 3.497], [1.461, 4.026, 6.777], [3.459, 4.672, 8.209], [3.671, 2.355, 3.694], [9.061, 7.697, 2.366], [6.221, 9.272, 7.444], [4.476, 0.554, 9.025], [5.883, 2.607, 5.145], [8.539, 8.708, 6.812], [7.89, 2.517, 6.76], [1.619, 6.424, 3.144], [2.788, 9.388, 2.821], [1.004, 0.356, 0.924], [6.202, 8.315, 0.229], [0.274, 6.702, 7.464], [4.367, 7.591, 2.368], [2.957, 7.205, 6.846], [2.643, 8.127, 0.582], [8.132, 0.118, 9.172], [1.25, 9.013, 7.953], [7.639, 3.466, 9.064], [6.072, 6.44, 8.19], [5.075, 0.387, 2.927], [5.68, 3.499, 7.441]]}}, "structure_relaxed_by_dft": {"cubic_cell_side_angstrom": 9.533, "positions_angstrom": {"B": [[7.707, 9.242, 7.746], [2.403, 5.991, 4.215], [9.018, 6.82, 1.14], [7.4, 5.002, 3.452], [5.546, 8.849, 6.279], [2.62, 4.2, 1.649], [7.751, 4.869, 1.79], [3.53, 6.881, 5.343], [2.815, 3.546, 3.245], [4.547, 6.232, 2.021], [9.207, 1.744, 3.121], [5.869, 5.265, 2.708], [0.293, 6.268, 6.011], [8.064, 8.762, 2.818], [3.516, 1.177, 8.505], [2.817, 6.233, 7.99], [7.878, 3.149, 1.202], [8.381, 2.587, 8.173], [0.125, 8.106, 7.484], [1.486, 0.379, 2.378], [3.074, 8.738, 4.427], [5.225, 8.487, 3.117], [6.843, 2.484, 3.993], [2.486, 3.734, 5.745], [6.687, 3.6, 2.668], [1.176, 0.696, 4.981], [1.404, 2.4, 9.067], [6.295, 7.926, 4.253], [6.111, 3.596, 8.843], [5.793, 6.449, 6.942], [5.531, 9.127, 8.728], [8.469, 4.655, 0.088], [1.091, 4.865, 5.562], [8.861, 2.062, 5.798], [1.011, 1.074, 7.525], [1.856, 5.875, 1.753], [2.211, 8.428, 6.73], [6.365, 6.186, 4.048], [7.222, 9.247, 0.609], [6.382, 1.105, 2.842], [0.306, 7.105, 3.39], [8.428, 8.315, 5.406], [1.562, 3.706, 0.494], [8.087, 6.145, 4.299], [1.042, 6.039, 8.447], [2.68, 6.741, 0.112], [9.266, 0.985, 0.351], [4.681, 8.327, 5.016], [6.624, 6.875, 9.371], [1.703, 8.994, 0.004], [3.301, 8.37, 1.826], [4.28, 3.771, 7.261], [5.28, 6.688, 5.399], [1.871, 4.638, 7.913], [6.497, 2.868, 6.471], [4.498, 2.712, 4.944], [7.531, 0.925, 4.181], [3.899, 1.064, 3.102], [5.645, 3.992, 1.58], [3.742, 4.439, 0.178]], "C": [[0.549, 4.804, 9.421], [8.365, 2.175, 4.353], [7.573, 8.956, 4.345], [7.503, 0.519, 1.934], [9.171, 7.056, 4.875], [2.132, 4.415, 4.414], [3.391, 5.655, 1.17], [7.762, 6.007, 0.589], [8.566, 1.739, 1.631], [0.809, 6.174, 0.585]], "N": [[2.31, 1.714, 8.178], [5.125, 3.856, 0.321], [3.763, 3.26, 6.051], [2.113, 9.159, 5.395], [0.576, 1.377, 6.09], [0.099, 1.876, 8.564], [0.827, 0.958, 3.515], [1.444, 4.014, 6.681], [3.382, 4.616, 8.198], [3.681, 2.383, 3.697], [8.951, 7.699, 2.343], [6.267, 9.206, 7.398], [4.524, 0.521, 8.942], [5.921, 2.631, 5.158], [8.592, 8.735, 6.759], [7.908, 2.524, 6.831], [1.585, 6.519, 3.077], [2.829, 9.401, 2.83], [1.03, 0.319, 0.938], [6.21, 8.254, 0.192], [0.212, 6.69, 7.419], [4.41, 7.603, 2.316], [2.902, 7.18, 6.775], [2.703, 8.143, 0.556], [8.175, 0.031, 9.138], [1.278, 9.0, 7.947], [7.573, 3.355, 9.191], [6.075, 6.336, 8.182], [5.126, 0.457, 2.864], [5.655, 3.418, 7.517]]}}, "run_times": ["melt and quenches on learned NEPs in LAMMPS, and an anneal on PET-MAD-S 1.6, 6 runs (100 atoms): 4,791 to 4,851 s each on 4 vCPUs (AMD EPYC).", "r²SCAN+rVV10 relaxation in VASP, 6 runs (100 atoms): 427 to 2,133 s each on 16 vCPUs (AMD EPYC, Intel Xeon).", "r²SCAN response to a field in VASP, 3 runs (100 atoms): 792 to 1,108 s each on 16 vCPUs (AMD EPYC).", "r²SCAN+rVV10 force constants in VASP, 3 runs (100 atoms): 426 to 646 s each on 16 vCPUs (AMD EPYC, Intel Xeon).", "r²SCAN+rVV10 elastic constants in VASP, 5 runs (100 atoms): 464 to 1,351 s each on 16 vCPUs (AMD EPYC, Intel Xeon).", "HSE06 levels in VASP, 4 runs (100 atoms): 48 to 287 s each on 16 vCPUs (AMD EPYC).", "r²SCAN optical spectrum in VASP, 4 runs (100 atoms): 178 to 288 s each on 16 vCPUs (AMD EPYC, Intel Xeon).", "r²SCAN response to a field in VASP, with no result: 50 s on 16 vCPUs (Intel Xeon).", "r²SCAN+rVV10 elastic constants in VASP, with no result: 277 s on 16 vCPUs (AMD EPYC)."]}